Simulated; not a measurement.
{"formula": "C28H26N4O6", "space_group": "P-1", "property": "effective masses", "method": {"name": "r²SCAN+rVV10 without spin–orbit coupling or phonons, as the bare bands' conductivity masses, averaged over each edge's carriers at 300 K", "program": "The DFT code and BoltzTraP2 26.3.1"}, "notes": ["A carrier's mass is the harmonic mean over directions.", "The distance to the next band is the least at one k-point, among the states within 0.1 eV of the edge.", "Values are capped at 50 mₑ. A heavier mass is only rough, and the interpolation's noise can make it far too light.", "Coordinates of k are in the reciprocal axes of the conventional cell.", "The remaining notes are on the crystal's structure and ground state.", "In a crystal of molecules, the gap in r²SCAN+rVV10 was typically 35 to 45% narrower than by G₀W₀ in our tests."], "values": {"electron_mass_mₑ": 4.1, "electron_masses_by_direction_mₑ": {"at 2° from a": 1.5, "at 4° from the normal to the ab plane": 18, "normal to the ac plane": "over 50"}, "electron_density_of_states_mass_mₑ": 5.1, "effective_density_of_conduction_states_at_300_K_per_cm3": 2.9e+20, "conduction_bottom_at": "zone-boundary point k = (0, 0.5, 0.5)", "distance_to_the_next_conduction_band_eV": 0.53, "hole_mass_mₑ": 4.0, "hole_masses_by_direction_mₑ": {"along a": 1.3, "at 2° from the normal to the ab plane": "over 50", "at 2° from the normal to the ac plane": "over 50"}, "hole_density_of_states_mass_mₑ": 7.3, "effective_density_of_valence_states_at_300_K_per_cm3": 4.9e+20, "valence_top_at": "zone-boundary point k = (0.5, 0, 0)", "distance_to_the_next_valence_band_eV": 0.02}, "structure": {"cell": {"a": 4.912, "b": 9.764, "c": 13.383, "alpha": 85.85, "beta": 82.58, "gamma": 85.65}, "sites": [["C", "2i", 0.0313, 0.4439, 0.0401], ["C", "2i", 0.0638, 0.2668, 0.6227], ["C", "2i", 0.0734, 0.1548, 0.112], ["C", "2i", 0.1458, 0.7368, 0.846], ["C", "2i", 0.1157, 0.7415, 0.4505], ["C", "2i", 0.1591, 0.392, 0.645], ["C", "2i", 0.1487, 0.1452, 0.6758], ["C", "2i", 0.2711, 0.7619, 0.5109], ["C", "2i", 0.3328, 0.3938, 0.7185], ["C", "2i", 0.3211, 0.1486, 0.7496], ["C", "2i", 0.388, 0.7188, 0.1516], ["C", "2i", 0.4056, 0.1826, 0.364], ["C", "2i", 0.416, 0.2726, 0.772], ["C", "2i", 0.4412, 0.7888, 0.5775], ["H", "2i", 0.0848, 0.702, 0.7769], ["H", "2i", 0.0974, 0.4867, 0.604], ["H", "2i", 0.0778, 0.0482, 0.6589], ["H", "2i", 0.1826, 0.6995, 0.1897], ["H", "2i", 0.2035, 0.8402, 0.0405], ["H", "2i", 0.3415, 0.7843, 0.8262], ["H", "2i", 0.2815, 0.1538, 0.3096], ["H", "2i", 0.3745, 0.5947, 0.9392], ["H", "2i", 0.308, 0.9345, 0.1248], ["H", "2i", 0.4089, 0.4908, 0.7338], ["H", "2i", 0.3832, 0.0523, 0.7884], ["H", "2i", 0.4537, 0.6333, 0.1041], ["H", "2i", 0.452, 0.1402, 0.9605], ["O", "2i", 0.1049, 0.1403, 0.0183], ["O", "2i", 0.2031, 0.0853, 0.1753], ["O", "2i", 0.2657, 0.4184, 0.0637], ["N", "2i", 0.1845, 0.623, 0.9187], ["N", "2i", 0.362, 0.8455, 0.0846]], "relaxed_in": "r²SCAN+rVV10", "starting_structure": "a measured one from the Crystallography Open Database"}, "ground_state": {"method": "r²SCAN+rVV10", "program": "dft", "energy_above_hull_meV_per_atom": 273, "magnetic_order": "none"}, "notes_on_the_results": {"notes": ["Electrons, whose edge lies at the zone-boundary point k = (0, 0.5, 0.5): 1.49 mₑ at 2° from a, 17.5 at 4° from the normal to the ab plane and 3800 normal to the ac plane, with a harmonic mean of 4.11. Their density-of-states mass, with all bands and valleys, is 5.07 mₑ. At the edge's own wavevector, the next band lies 0.68 eV higher. Among the states within 0.1 eV of the edge, that vertical distance falls to about 0.53 eV.", "Holes, whose edge lies at the zone-boundary point k = (0.5, 0, 0): 1.34 mₑ along a, 310 at 2° from the normal to the ab plane and 1700 at 2° from the normal to the ac plane, with a harmonic mean of 4.00. Their density-of-states mass, with all bands and valleys, is 7.30 mₑ. At the edge's own wavevector, the next band lies 0.03 eV lower. Among the states within 0.1 eV of the edge, that vertical distance falls to about 0.02 eV.", "The remaining notes are on the crystal's structure and ground state.", "Its volume ends 6% smaller than in the measured structure from which it began. The calculation leaves out thermal and zero-point expansion."], "on_the_method": {"known_error": "We have no test on crystals of molecules or on bands as narrow as its electrons' and holes', whose masses depend strongly on the functional, and whose real carriers often hop as small polarons."}}, "run_times": {"this_property": ["r²SCAN+rVV10 single point with band energies, 4 runs (64 atoms, 16 k-points): from 20 s (bands at 55 k-points) to 38 s (bands at 287 k-points) on 16 vCPUs, summing to 2.1 min.", "BoltzTraP2, band interpolation and Boltzmann transport (64 atoms, 3 bands, 302 irreducible k-points): 3 s on 4 vCPUs (AMD EPYC).", "Together these used 33 vCPU-minutes."]}}